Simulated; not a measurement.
{"formula": "Cu3Ag", "space_group": "P4/mmm", "property": "relaxed structure and formation energy", "method": {"name": "r²SCAN", "program": "dft", "known_error": "On alloys and other crystals with few anions or none in our tests, it missed measured formation enthalpies by 0.05 eV per atom and volumes by 1.5% on average. Its competing phases and elements may have used one too. Put on one zero, their energies agreed within 0.13 meV per atom in nine of ten, but about one magnetic run in fifty ended in another state."}, "notes": ["A learned potential took the relaxation's first steps, and DFT finished it. No distortion of lower symmetry was looked for, except any that an order of spins or orbitals brings, so the crystal may be unstable against one.", "The hull is built from a list of measured and predicted phases of these elements, in the same method. Most of those were relaxed by a learned potential and then loosely by DFT, which in a few left the potential's cell as it was.", "In our tests the cohesive energies of 22 transition metals missed by 0.4 eV per atom on average, and a compound carries its elements' errors in proportion.", "The states at the Fermi level are averaged over about 0.1 eV.", "A label such as Cu1 counts that element's sites, in the structure's order.", "The formation energy is relative to fcc Cu and fcc Ag."], "values": {"formation_energy_eV_per_atom": 0.08, "energy_above_hull_meV_per_atom": 80, "cohesive_energy_eV_per_atom": 3.56, "band_gap_eV": 0.0, "states_at_fermi_level_per_eV_per_atom": 0.28, "unenhanced_sommerfeld_coefficient_mJ_per_K2_per_mol_of_atoms": 0.66, "density_g_per_cm3": 9.58, "volume_Å3_per_atom": 12.94, "magnetic_order": "none", "dimensions_of_bonding": 3, "is_polar": false, "nearest_neighbours_Å": {"Cu–Cu": 2.48, "Cu–Ag": 2.72}, "neighbours": {"Cu1": "12 Cu (8 at 2.48 and 4 at 2.72 Å) [cuboctahedron]", "Cu2": "8 Ag at 2.72 Å and 4 Cu at 2.72 Å [cuboctahedron]", "Cu3": "8 Cu (4 at 2.48 and 4 at 2.72 Å) and 4 Ag at 2.72 Å [cuboctahedron]", "Cu4": "12 Cu (8 at 2.48 and 4 at 2.72 Å) [cuboctahedron]", "Ag": "8 Cu at 2.72 Å and 4 Ag at 2.72 Å [cuboctahedron]"}, "lowest_mixture_of_other_formulas": [{"formula": "Cu", "share_of_atoms": 0.75}, {"formula": "Ag", "share_of_atoms": 0.25}], "energy_above_that_mixture_meV_per_atom": 80}, "structure": {"cell": {"a": 2.725, "c": 13.942}, "sites": [["Cu", "1a", 0, 0, 0], ["Cu", "1b", 0, 0, 0.5], ["Cu", "2g", 0, 0, 0.2248], ["Cu", "2h", 0.5, 0.5, 0.1124], ["Ag", "2h", 0.5, 0.5, 0.3627]], "relaxed_in": "r²SCAN", "before_relaxation": {"source": "a calculated one from the Open Quantum Materials Database", "space_group": "P4/mmm", "cell": {"a": 2.739, "c": 14.19}, "sites": [["Cu", "1a", 0, 0, 0], ["Cu", "1b", 0, 0, 0.5], ["Cu", "2g", 0, 0, 0.2265], ["Cu", "2h", 0.5, 0.5, 0.1135], ["Ag", "2h", 0.5, 0.5, 0.3633]]}}, "notes_on_the_results": {"notes": ["Another structure of this formula, one from OQMD in space group P4/nmm, lies 22 meV per atom below the crystal. That structure has a formation energy of 0.058 eV per atom and 12.9 Å³ per atom, and is listed with 8 atoms in its primitive cell. On its own mesh of k-points, that structure's gap is zero in r²SCAN.", "No lower state came from starting with parallel spins."]}, "run_times": {"relaxation_and_ground_state": ["The learned potential PET-MAD, first guess at the structure, which DFT may not use (8 atoms): 11 s on 4 vCPUs (AMD EPYC).", "r²SCAN single point, 5 runs (8 atoms): from 11 s (324 k-points, light settings) to 25 s (900 k-points) on 4 vCPUs (AMD EPYC), summing to 80 s.", "r²SCAN relaxation (8 atoms, 392 k-points, 4 steps): 20 s on 4 vCPUs (AMD EPYC).", "r²SCAN single point with band energies (8 atoms, 392 k-points, bands at 213 k-points): 17 s on 4 vCPUs (AMD EPYC).", "Together these used 8.5 vCPU-minutes."]}}